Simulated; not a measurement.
{"formula": "LiPaTiSe4", "space_group": "Imma", "property": "orbital make-up of the electronic states", "method": {"name": "r²SCAN+rVV10, with Löwdin's projections of the states", "program": "our DFT code", "known_error": "In our tests on 61 crystals, our DFT code and VASP agreed within 0.05 eV on a centre and 1 point on a share nine times in ten, but another choice of orbitals often changes a share by 10 to 60% of itself, and typically moves a centre by 0.1 eV, or by 0.3 for an early metal's d and 0.7 for a metal's p."}, "notes": ["Our DFT code projects the states on free atoms' orbitals, made orthogonal by Löwdin's method, and our own script averages over energy, so counts and shares are approximate.", "A shell's centre is the mean energy of the middle 80% of its filled states, over all its element's atoms, and its marks are the means around their 10% and 90% points. Its count includes its share of the bonds, so a formally empty shell has one too.", "Energies are from the Fermi level, and states are counted down to −12 eV, or −17 for Pa 6d, Ti 3d and Se 4p. A shell may have gaps between its marks, so its centre is a mean and needn't be a level. Weight in a distant band can pull a mark far out, and the centre too.", "In reality the 5f states of Pa are much changed by spin–orbit coupling and by correlation, which are left out, so their figures are only a rough guide.", "Densities of states are of both spins, and are converged to about 5%, except beside narrow peaks and in dips. Those at the Fermi level are averaged over about 0.1 eV, so beside a steep edge they take in its tail.", "The rest of the states lies in shells that aren't named, such as most elements' outer s, or in no orbital, as between the atoms. Most metals' empty p shells aren't projected on, so their neighbours' counts and shares take in part of that weight.", "The d shell of Pa is wide enough to take in part of the neighbours' states, so its weight in the filled states and at the Fermi level can be too high.", "These states are calculated without spin–orbit coupling, which would split Se 4p.", "The remaining notes are on the crystal's structure and ground state.", "Few compounds of Pa have been made, so a missing competing phase is likelier than usual.", "A partly filled 5f shell has several states in r²SCAN, and a calculation can end in one that is up to 0.1 eV per atom above the lowest, with another gap and another ranking of the magnetic orders.", "r²SCAN puts the filled 5f levels of protactinium too high and the empty ones too low, which can close a gap, and then makes its magnetic order unreliable.", "Without a U, r²SCAN+rVV10 can turn an insulating sulfide or selenide with moments into a metal, as r²SCAN did GaV₄S₈ in our tests, though most such metals had no gap in HSE06 either.", "r²SCAN+rVV10 can give a metal moments that are too large, or that the real one lacks, and can choose the wrong order."], "caution": "The crystal's structure or ground state is in some doubt; see the notes after the results.", "values": {"filled_shells": {"Pa 6d": {"electrons_per_atom": 2.6, "centre_eV": null, "lower_mark_eV": null, "upper_mark_eV": -2.4}, "Pa 5f": {"electrons_per_atom": 1.7, "centre_eV": -1.79, "lower_mark_eV": -3.6, "upper_mark_eV": -0.2}, "Ti 3d": {"electrons_per_atom": 2.7, "centre_eV": -2.03, "lower_mark_eV": -5.5, "upper_mark_eV": -0.1}, "Se 4p": {"electrons_per_atom": 4.6, "centre_eV": -3.41, "lower_mark_eV": -4.8, "upper_mark_eV": -2.1}}, "states_at_the_fermi_level_per_eV_per_atom": 0.33, "mean_states_per_eV_per_atom_in_ranges_from_the_fermi_level": {"−1.5 to 0 eV": 0.19, "−0.3 to 0 eV": 0.53, "0 to 0.3 eV": 0.29, "0 to 1.5 eV": 1.42}, "shares_at_the_fermi_level_percent": {"Ti 3d": 55, "Pa 5f": 29, "Se 4p": 6, "Pa 6d": 6, "the rest": 4}, "states_at_the_fermi_level_per_eV_per_atom_of_its_element": {"Pa 6d": 0.14, "Pa 5f": 0.68, "Ti 3d": 1.28, "Se 4p": 0.037}}, "structure": {"cell": {"a": 7.644, "b": 8.432, "c": 10.618}, "sites": [["Li", "4e", 0, 0.25, 0.6541], ["Pa", "4a", 0, 0, 0], ["Ti", "4c", 0.25, 0.25, 0.25], ["Se", "8h", 0, 0.0333, 0.2612], ["Se", "8i", 0.2446, 0.25, -0.0026]], "relaxed_in": "r²SCAN+rVV10", "starting_structure": "a calculated one from the Alexandria database"}, "ground_state": {"method": "r²SCAN+rVV10", "program": "our DFT code", "energy_above_hull_meV_per_atom": 52, "magnetic_order": "ferromagnetic"}, "notes_on_the_results": {"notes": ["Part of Pa 6d lies far down, among the s bands, which pull its lower mark down to −13.5 eV, and can pull its centre too, which comes out at −5.15 eV, so neither is given as a value.", "Within 1.5 eV of the Fermi level the density of states, per eV and atom and averaged over about 0.1 eV, is highest (2.31) at +1.15 eV. It stays above half of that from +0.43 to +1.38 eV. Unaveraged, it is under 0.002, as in a gap or a very light band, from about −1.57 to −0.67 eV.", "The remaining notes are on the crystal's structure and ground state.", "The ground state's moments on protactinium are the spins alone, without the orbital moments that spin–orbit coupling brings. The real moments on protactinium, and their order, may be quite different, or they may vanish."]}, "run_times": {"this_property": ["Our DFT code, r²SCAN+rVV10 single point with density of states (14 atoms, 6×6×6 k-mesh, 11×11×11 k-mesh for the density of states, spin-polarised): 3.5 min on 16 vCPUs (Intel Xeon)."]}}